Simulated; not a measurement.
{"formula": "ZnSiSb2", "space_group": "I-42d", "property": "point defect", "of": {"defect": "Zn on Si's site"}, "method": {"name": "HSE06 supercell at one k-point, with the atoms held where r²SCAN+rVV10 left them after a search in PBEsol, and corrected for its size", "program": "VASP 6.6.1, with our DFT code for the band gap and the permittivities, and pydefect 0.10.1 for the correction"}, "notes": ["Charges from 0 to −2 were calculated, in a supercell of 48 atoms whose images lie 11.2 Å apart. There, at one mean-value k-point, away from Γ, VASP relaxed nine defect structures with PBEsol, and then, with r²SCAN+rVV10, the best at each charge that the defect held. A relaxation stops, often at its first step in the second functional, once it is predicted to gain under 4 meV more in the first or 8 meV in the second, and that gain is counted. One that runs out of steps may have up to 50 meV left. The size correction (after Kumagai and Oba) uses a static permittivity of 14.8 to 15.1 by axis.", "This Zn has no valence electron left to give once the defect's charge is −2, so at 0 the further holes are on the host's atoms. Only the nearest neighbours are listed, so longer bonds may be left out.", "The remaining notes are on the crystal's structure and ground state.", "Without spin–orbit coupling, a narrow gap in r²SCAN+rVV10 of a compound of Sb, Te, Hg or Tl can be too wide as well as too narrow.", "With spin–orbit coupling a gap in r²SCAN+rVV10 is usually too narrow, so it needn't be nearer the real one than the gap without."], "caution": "Some of these results are doubtful; see the notes after them.", "structure": {"cell": {"a": 6.038, "c": 11.898}, "sites": [["Zn", "4a", 0, 0, 0], ["Si", "4b", 0, 0, 0.5], ["Sb", "8d", 0.2541, 0.25, 0.125]], "relaxed_in": "r²SCAN+rVV10", "starting_structure": "a calculated one from the Alexandria database"}, "values": {"host_band_gap_eV": 1.18, "stable_charges": [0, -1, -2], "further_charges_may_be_stable": true, "transition_levels": [{"charges": "0/-1", "above_valence_band_eV": null, "below_conduction_band_eV": null}, {"charges": "-1/-2", "above_valence_band_eV": null, "below_conduction_band_eV": null}]}, "ground_state": {"method": "r²SCAN+rVV10", "program": "our DFT code", "energy_above_hull_meV_per_atom": 40, "magnetic_order": "none"}, "notes_on_the_results": {"notes": ["VASP then ran HSE06 on three of the defect's structures and on the perfect cell, with the atoms held. Those are the states that were stable in r²SCAN or might become so, and the hybrid hasn't tested any other charge. The valence-band top is the perfect cell's highest level, moved by r²SCAN's step from its k-point to the true top, and the gap of 1.2 eV is HSE06's by our DFT code. These values leave out spin–orbit coupling, which narrows the ground state's gap by 0.19 eV.", "A carrier is widely spread in the hybrid. In so small a cell its exchange with itself and the size correction then make its level too deep, so that isn't settled. In our tests such acceptors came out 0.15 to 0.35 eV deeper than measured.", "As the Fermi level rises through the gap, the defect's charge goes from 0 to −1, then −2. (0/−1) isn't settled, and came out 0.18 eV above the valence-band top and 0.99 eV below the conduction-band bottom. (−1/−2) isn't settled, and came out 0.40 eV above the valence-band top and 0.77 eV below the conduction-band bottom. No positive state was found to be stable in the gap.", "Counting from the valence-band top, the study from r²SCAN+rVV10's energies, in the same gap, has (0/−1) at 0.08 eV; (−1/−2) at 0.28 eV.", "At a charge of −2, it has 4 Sb at 2.57 Å, where Si had 4 Sb at 2.59 Å. At a charge of −1, with one unpaired electron, it has 4 Sb at 2.56 to 2.60 Å, where Si had 4 Sb at 2.59 Å. At a charge of 0, it has 4 Sb at 2.55 to 2.63 Å, where Si had 4 Sb at 2.59 Å.", "At a charge of 0 and −1 a carrier has a wide orbital, which in so small a cell gains up to 0.10 eV too much by exchange with itself, so it may be bound that much less.", "No run was made at a positive charge, since the search stops where PBEsol shows no level of the defect's own for more holes, so such a state isn't ruled out."], "on_the_method": {"known_error": "This sort of defect wasn't checked systematically, but donors' levels deeper than 0.1 eV were 0.3 eV from measured ones on average, and anion vacancies' 0.5 eV."}}, "run_times": {"this_property": ["Our DFT code, r²SCAN single point, 2 runs (8 atoms): 7 s (75 k-points) and 12 s (200 k-points) on 4 vCPUs (AMD EPYC).", "Our DFT code, r²SCAN single point with band energies, 2 runs (8 atoms, 5×5×5 k-mesh): 12 s (bands at 24 k-points) and 17 s (bands at 70 k-points) on 4 vCPUs (AMD EPYC).", "Our DFT code, HSE06 single point with band energies (8 atoms, 75 k-points, bands at 5 k-points): 73 s on 16 vCPUs (Intel Xeon).", "Our DFT code, r²SCAN single point with band energies (8 atoms, 5×5×5 k-mesh, bands at 4 k-points): 13 s on 4 vCPUs (Intel Xeon).", "Our DFT code, r²SCAN DFPT Γ-point phonons, permittivity and Born charges with their ground state (8 atoms, 5×5×5 k-mesh, 9×9×9 k-mesh for the density and further k-points of its own for the field's response): 2.8 min on 16 vCPUs (Intel Xeon).", "pydefect, finite-size charge corrections, 9 runs: 2 to 3 s each on 4 vCPUs (AMD EPYC), summing to 22 s.", "Its runs, timed or not, include those on the perfect crystal, and the semilocal search for the defect's structures."]}}